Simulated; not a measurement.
{"formula": "MnSnSe4", "space_group": "C2/m", "property": "relaxed structure and formation energy", "method": {"name": "r²SCAN+rVV10", "program": "dft", "known_error": "On layered crystals in our tests, it missed measured formation enthalpies by 0.08 eV per atom and volumes by 1.9% on average. Its competing phases and elements may have used any of our builds. Put on one zero, their energies agreed within 0.13 meV per atom in nine of ten, but about one magnetic run in fifty ended in another state."}, "notes": ["A learned potential took the relaxation's first steps, and DFT finished it. No distortion of lower symmetry was looked for, except any that an order of spins or orbitals brings, so the crystal may be unstable against one.", "The values with spin–orbit coupling rest on a further run, with no atom moved and the spins started along c. All the others leave it out.", "The hull is built from a list of measured and predicted phases of these elements, in the same method. Most of those were relaxed by a learned potential and then loosely by DFT, which in a few left the potential's cell as it was.", "In our tests the cohesive energies of 22 transition metals missed by 0.4 eV per atom on average, and a compound carries its elements' errors in proportion.", "The states at the Fermi level are averaged over about 0.1 eV.", "A label such as Se1 counts that element's sites, in the structure's order.", "The formation energy is relative to antiferromagnetic δ-Mn (lower in r²SCAN+rVV10 than its usual form), grey Sn and trigonal Se.", "Our list of phases has no other structure of this formula, so none was compared.", "Without a U, r²SCAN+rVV10 can turn an insulating sulfide or selenide with moments into a metal, as r²SCAN did GaV₄S₈ in our tests, though most such metals had no gap in HSE06 either.", "r²SCAN+rVV10 can give a metal moments that are too large, or that the real one lacks, and can choose the wrong order."], "caution": "Some of these results are doubtful; see the notes after them.", "values": {"formation_energy_eV_per_atom": -0.523, "energy_above_hull_meV_per_atom": 41, "cohesive_energy_eV_per_atom": 3.48, "band_gap_eV": 0.0, "states_at_fermi_level_per_eV_per_atom": 0.12, "unenhanced_sommerfeld_coefficient_mJ_per_K2_per_mol_of_atoms": 0.28, "density_g_per_cm3": 5.69, "volume_Å3_per_atom": 23.79, "magnetic_order": "ferromagnetic", "kind_of_order_is_decided_in_this_method": false, "net_moment_μB_per_formula_unit": 2.97, "formation_energy_with_spin_orbit_eV_per_atom": -0.521, "band_gap_with_spin_orbit_eV": 0.0, "states_at_fermi_level_with_spin_orbit_per_eV_per_atom": 0.14, "dimensions_of_bonding": 2, "is_polar": false, "nearest_neighbours_Å": {"Mn–Se": 2.52, "Sn–Se": 2.68}, "neighbours": {"Mn": "6 Se (2 at 2.52 and 4 at 2.53 Å) [MnSe₆ octahedron, angles 85 to 95°]", "Sn": "6 Se (4 at 2.68 and 2 at 2.70 Å) [SnSe₆ octahedron, angles 85 to 95°]", "Se1": "1 Mn at 2.52 Å and 2 Sn at 2.68 Å", "Se2": "2 Mn at 2.53 Å and 1 Sn at 2.70 Å"}, "shortest_distances_of_other_pairs_Å": {"Mn–Sn": 3.72, "Mn–Mn": 3.72, "Sn–Sn": 3.72}, "lowest_mixture_of_other_formulas": [{"formula": "MnSe2", "space_group": "P-3m1", "share_of_atoms": 0.5, "formation_energy_eV_per_atom": -0.685, "structure_is_by_analogy": true}, {"formula": "SnSe2", "space_group": "P-3m1", "share_of_atoms": 0.5, "formation_energy_eV_per_atom": -0.443, "structure_is_from": "the Materials Project"}], "energy_above_that_mixture_meV_per_atom": 41}, "structure": {"cell": {"a": 13.346, "b": 3.723, "c": 6.44, "beta": 116.86}, "sites": [["Mn", "2a", 0, 0, 0], ["Sn", "2d", 0, 0.5, 0.5], ["Se", "4i", 0.1261, 0, 0.4314], ["Se", "4i", 0.3791, 0, 0.0325]], "relaxed_in": "r²SCAN+rVV10", "before_relaxation": {"source": "a calculated one from the Alexandria database", "space_group": "C2/m", "cell": {"a": 14.714, "b": 3.674, "c": 6.546, "beta": 115.37}, "sites": [["Mn", "2a", 0, 0, 0], ["Sn", "2d", 0, 0.5, 0.5], ["Se", "4i", 0.1153, 0, 0.4119], ["Se", "4i", 0.3916, 0, 0.0414]]}}, "notes_on_the_results": {"notes": ["Through its 6 Se, Mn shares edges with 2 Mn and 4 Sn. Through its 6 Se, Sn shares edges with 4 Mn and 2 Sn.", "The strongest bonds, judged by their lengths, form layers, and the shortest contact between those is Se–Se at 3.54 Å.", "The MnSe₂ in the mixture lies 50 meV per atom below a measured form, which is in space group Pa-3 (COD 1010097).", "The magnetic order is undecided, since the lowest states are too close to rank with confidence.", "It has no gap, as the valence and conduction bands overlap, by at least 0.55 eV.", "With spin–orbit coupling it has no gap, as the valence and conduction bands, of both spins together, overlap by at least 0.60 eV. Without it there is none, as they overlap by at least 0.55 eV. The two overlaps come from different k-points, so a change in them needn't all be the coupling's."]}, "run_times": {"relaxation_and_ground_state": ["The learned potential PET-OMat, first guess at the structure, which DFT may not use (6 atoms): 7 s on 4 vCPUs (Intel Xeon).", "r²SCAN+rVV10 single point, 2 runs (6 atoms, spin-polarised): 11 s (60 k-points) and 14 s (192 k-points, light settings) on 4 vCPUs (AMD EPYC).", "r²SCAN+rVV10 single point, 17 runs (spin-polarised, light settings): from 7 s (6 atoms, 240 k-points) to 31 s (24 atoms, 72 k-points) on 16 vCPUs (AMD EPYC), summing to 3.1 min.", "r²SCAN+rVV10 relaxation, 9 runs (spin-polarised): from 21 s (6 atoms, 288 k-points, 7 steps) to 77 s (24 atoms, 84 k-points, 8 steps) on 16 vCPUs (AMD EPYC), summing to 5.6 min.", "r²SCAN+rVV10 single point with band energies, 2 runs (6 atoms, 768 k-points, spin-polarised): 17 s (bands at 15 k-points) and 27 s (bands at 433 k-points) on 16 vCPUs (AMD EPYC).", "r²SCAN+rVV10 single point with density of states (6 atoms, 135 k-points, 1,080-point k-mesh for the density of states, spin-polarised): 13 s on 16 vCPUs (AMD EPYC).", "r²SCAN+rVV10+SOC single point with density of states (6 atoms, 135 k-points, 1,080-point k-mesh for the density of states): 34 s on 16 vCPUs (AMD EPYC).", "r²SCAN+rVV10+SOC single point with band energies (6 atoms, 135 k-points, bands at 18 k-points): 10 s on 16 vCPUs (AMD EPYC).", "Together these used 2.8 vCPU-hours."]}}